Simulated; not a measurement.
{"formula": "Mg8IrGa2", "space_group": "C2/m", "property": "electric field gradients and quadrupole couplings", "method": {"name": "r²SCAN", "program": "dft", "known_error": "These runs use's own PAW data, which differ from the ground state's."}, "notes": ["The gradients are for atoms at rest. Vzz is the tensor's principal value of largest size. A coupling is the size of eQVzz/h, for the isotope's tabulated quadrupole moment Q (Stone, IAEA, INDC(NDS)-0833, 2021). A site's number counts its element's sites in the structure's order.", "Spin–orbit coupling is left out, which can move the gradients at and beside Ir. In our tests it moved some heavy elements' by next to nothing, and Bi's in Bi₂Se₃ by over half."], "caution": "Some of these results are doubtful; see the notes after them.", "values": {"sites": {"Mg1": {"Vzz_1e21_V_per_m2": 2.6, "asymmetry": 0.67, "isotope": "25Mg", "quadrupole_coupling_size_MHz": 12.5, "highest_NQR_line_MHz": 3.49}, "Mg2": {"Vzz_1e21_V_per_m2": -1.24, "asymmetry": 0.04, "isotope": "25Mg", "quadrupole_coupling_size_MHz": 5.98, "highest_NQR_line_MHz": 1.79}, "Mg3": {"Vzz_1e21_V_per_m2": -0.33, "asymmetry": 0.53, "isotope": "25Mg", "quadrupole_coupling_size_MHz": 1.6, "highest_NQR_line_MHz": 0.456}, "Mg4": {"Vzz_1e21_V_per_m2": -1.68, "asymmetry": 0.74, "isotope": "25Mg", "quadrupole_coupling_size_MHz": 8.06, "highest_NQR_line_MHz": 2.22}, "Ir": {"Vzz_1e21_V_per_m2": -11.1, "asymmetry": 0.17, "Vzz_axis": "at 39° to its shortest bond (to Mg)", "isotope": "191Ir", "quadrupole_coupling_size_MHz": 219, "highest_NQR_line_MHz": 110}, "Ga": {"Vzz_1e21_V_per_m2": 3.86, "asymmetry": 0.76, "isotope": "69Ga", "quadrupole_coupling_size_MHz": 16.0, "highest_NQR_line_MHz": 8.71}}}, "structure": {"cell": {"a": 15.323, "b": 4.546, "c": 6.702, "beta": 114.18}, "sites": [["Mg", "4i", 0.1074, 0, 0.4252], ["Mg", "4i", 0.158, 0, 0.9214], ["Mg", "4i", 0.3197, 0, 0.7567], ["Mg", "4i", 0.4813, 0, 0.2114], ["Ir", "2a", 0, 0, 0], ["Ga", "4i", 0.3182, 0, 0.3247]], "relaxed_in": "r²SCAN", "starting_structure": "a calculated one from the Alexandria database"}, "ground_state": {"method": "r²SCAN", "program": "dft", "energy_above_hull_meV_per_atom": 33, "magnetic_order": "none"}, "notes_on_the_results": {"notes": ["By Löwdin's projections in the DFT code, Ir's d orbitals hold 8.82 electrons, and dxy + dx²−y² − (dxz + dyz)/2 − dz² is −0.02, with z along the axis of Vzz. These counts move charge from anions to cations, so they compare only between sites with like neighbours, and to about 0.03 electron. A positive imbalance makes Vzz more positive, but uneven p orbitals, which aren't counted, often outweigh it.", "The gradient at Ir is less sure than the known error says.", "At Mg1, Mg2, Mg3, Mg4 and Ga, a coarser mesh of k-points may change the gradient by up to a quarter, or by 0.04 × 10²¹ V/m² where it is small."]}, "run_times": {"this_property": ["r²SCAN single point with electric field gradients (11 atoms, 960 k-points): 56 s on 4 vCPUs (Intel Xeon).", "r²SCAN single point with electric field gradients on a coarser k-mesh as a check (11 atoms, 432 k-points): 67 s on 4 vCPUs (Intel Xeon).", "r²SCAN single point (11 atoms, 432 k-points): 16 s on 16 vCPUs (AMD EPYC).", "Together these used 12 vCPU-minutes."]}}